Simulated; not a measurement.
{"formula": "CdBeS2", "space_group": "I-42d", "property": "point defect", "of": {"defect": "Be vacancy"}, "method": {"name": "r²SCAN supercell at one k-point, searched from several starting structures in PBEsol, corrected for its size, and set against HSE06's band edges", "program": "VASP 6.6.1, with our DFT code for the band edges and the permittivity, and pydefect 0.10.1 for the correction", "known_error": "This sort of defect wasn't checked systematically, but donors' levels deeper than 0.1 eV were 0.4 eV from measured ones on average, and anion vacancies' 0.6 eV, and localised holes were up to 0.8 eV too deep; formation energies were 0.5 eV off for Schottky and Frenkel pairs, nearly all in halides, and a like calculation of neutral oxygen vacancies was 0.8 eV off."}, "notes": ["Charges from +4 to −2 were calculated, in a supercell of 48 atoms whose images lie 10.0 Å apart. There, at one mean-value k-point, away from Γ, VASP relaxed 41 defect structures with PBEsol, and then, with r²SCAN, the best at each charge that the defect held. A relaxation stops, often at its first step in the second functional, once it is predicted to gain under 4 meV more in the first or 8 meV in the second, and that gain is counted. One that runs out of steps may have up to 50 meV left. The size correction (after Kumagai and Oba) uses a static permittivity of 8.9 to 9.0 by axis.", "At a charge of 0 or above, the vacancy's holes can bond the anions around it in many ways. So further starting structures brought those anions together, or moved one towards the empty site. The most promising new structures, if any, were also relaxed in r²SCAN, and count where it finds them clearly lower. A still lower one isn't ruled out.", "The remaining notes are on the crystal's structure and ground state.", "The gap in r²SCAN is typically 20 to 30% too narrow, by our tests."], "caution": "Some of these results are doubtful; see the notes after them.", "structure": {"cell": {"a": 5.47, "c": 10.183}, "sites": [["Cd", "4a", 0, 0, 0], ["Be", "4b", 0, 0, 0.5], ["S", "8d", 0.3137, 0.25, 0.125]], "relaxed_in": "r²SCAN", "starting_structure": "a calculated one from the Alexandria database"}, "values": {"host_band_gap_eV": 3.52, "stable_charges": [2, 0, -1, -2], "transition_levels": [{"charges": "+2/0", "above_valence_band_eV": 0.72, "below_conduction_band_eV": 2.8}, {"charges": "0/-1", "above_valence_band_eV": null, "below_conduction_band_eV": null}, {"charges": "-1/-2", "above_valence_band_eV": 1.48, "below_conduction_band_eV": 2.04, "kind": "hole localised at the defect"}], "formation_energy_with_fermi_level_at_valence_band_top_eV": {"+4": 0.93, "+3": 0.94, "+2": 0.79, "+1": 1.64, "0": 2.24, "-1": 3.37, "-2": 4.85}, "formation_energy_with_fermi_level_in_mid_gap_eV": 1.33, "growth_for_these_energies": {"favours_the_defect": "most", "chemical_potentials_from_elements_at_0_K_eV": {"Be": -2.44}, "in_equilibrium_with": ["the phases into which the crystal would decompose, in its place", "elemental S", "solid BeS from the Materials Project"]}, "opposite_growth": {"chemical_potentials_from_elements_at_0_K_eV": {"Be": -0.82}, "in_equilibrium_with": ["the phases into which the crystal would decompose, in its place", "elemental Cd", "solid BeS from the Materials Project", "solid CdS from the Materials Project"], "adds_to_formation_energy_eV": 1.62}, "unpaired_electrons": {"+2": 0, "0": 0, "-1": 1, "-2": 0}, "capture_of_a_carrier": {"charge_before": -1, "captures": "electron", "zero_phonon_line_eV": 2.05, "relaxation_energy_eV": 0.48, "mean_phonon_energy_meV": 36, "huang_rhys_factor": 13.4, "classical_barrier_to_nonradiative_capture_eV": 1.26, "emission_peak_if_radiative_eV": 1.56, "emission_width_at_300_K_eV": 0.4}}, "ground_state": {"method": "r²SCAN", "program": "our DFT code", "energy_above_hull_meV_per_atom": 36, "magnetic_order": "none"}, "notes_on_the_results": {"notes": ["Aligned by the mean electrostatic potential, HSE06's valence-band top lies 0.42 eV below r²SCAN's, and its conduction-band bottom 0.13 eV above r²SCAN's, whose gap is 2.98 eV with the supercell's settings. Unless it is said below, a deep level stays put while those edges move, so its depth changes by that edge's shift.", "The level (+2/0) takes more than one electron at once (negative U), and there the charge +1 lies 0.13 eV higher. The level (0/−1) isn't settled, since if the localised hole comes out too deep, it comes out too near the valence band. The crossing (0/−2) doesn't depend on that, and lies 1.31 eV above the valence-band top. At the level (−1/−2) the hole is localised on a single S (one with 1 Be and 2 Cd neighbours). Its energy is taken from the orbital that it empties, in the distorted cell with that orbital filled, since r²SCAN would spread it out, and moves with the valence-band top from r²SCAN to HSE06.", "At a charge of −2, its 4 nearest S (at first 2.13 Å away) move about 0.05 Å outwards. At a charge of 0, one S atom nearby moves 1.1 Å, and then has 1 S at 2.11 Å. At a charge of +2, one S atom nearby moves 1.7 Å towards the site, and then has 2 S at 2.09 Å. At a charge of −1 the defect has the localised hole. 58% of its orbital is on one S, with 18% in all on two more S nearby. The first S's bond to Be, of 2.04 Å, lengthens by 0.05 Å, and its 2 bonds to Cd, of 2.46 Å, lengthen by 0.08 Å. The S moves 0.26 Å relative to those neighbours.", "At a charge of +4 it or the atoms near it can rearrange, but the best such structure that was found misses being stable by 0.13 eV where it comes nearest: one S atom nearby moves 1.8 Å, into the empty site, and then has 2 S at 2.10 Å, while one other S atom moves 1.1 Å away from the site, and 5 atoms have between them formed 3 S–S bonds of 2.10 Å.", "These energies put the crystal 36 meV per atom above its competing phases of other formulas, so it is taken as level with them, which narrows the chemical potentials' range or fixes them.", "At a charge of −1 the defect can capture an electron from the conduction-band bottom, which frees 2.05 eV. The atoms then move, by 3.6 amu^½ Å in mass-weighted distance, and give 0.48 eV to phonons, so the emission peaks at 1.56 eV. Of that relaxation, 0.14 eV is the correction for the cell's size, mostly for the ions' polarisation beyond it. The motion and its forces are only those within the cell. By the forces that set off that motion, the phonons' mean energy is 36 meV, and so the Huang–Rhys factor is 13. That makes the band 0.31 eV wide at half its height in the cold, and 0.40 eV at 300 K. The two states' parabolas cross 1.3 eV up, which is the classical barrier to capture without light. Any error in HSE06's gap passes into these energies. Stiff modes rule the phonons' mean energy, so the Huang–Rhys factor is a lower bound. In our tests in GaN, this method's emission peaks were 0.15 to 0.9 eV too low.", "These numbers aren't settled, and are only for information. Counted from the valence-band top, the runs put the level (0/−1) at 1.14 eV.", "With the Fermi level less than 1.10 eV below the conduction-band bottom its energy is below zero, so it would form until it had pushed the Fermi level back.", "The size correction reaches 2.3 eV, so the energy at a charge of +4 is less sure. The charge −1 is stable by only 0.17 eV, which is within this method's error, so it may not be stable at all. Only the nearest neighbours are listed, so longer bonds may be left out. HSE06 often makes so wide a gap too narrow, by a few tenths of an eV or, in the widest, by over 2 eV, so levels may lie further from one edge or both than is given, and one just inside the true gap may be missed. The edges' error also passes into the formation energies of charged states, and of those with a shallow or localised carrier."]}, "run_times": {"this_property": ["Our DFT code, r²SCAN single point (8 atoms, 75 k-points): 7 s on 4 vCPUs (Intel Xeon).", "Our DFT code, HSE06 single point (8 atoms, 75 k-points): 28 s on 16 vCPUs (Intel Xeon).", "Our DFT code, r²SCAN single point with band energies (8 atoms, 147 k-points, bands at 4 k-points): 8 s on 4 vCPUs (Intel Xeon).", "Our DFT code, r²SCAN DFPT Γ-point phonons, permittivity and Born charges with their ground state (8 atoms, 5×5×5 k-mesh, further k-points of its own for the field's response): 19 s on 16 vCPUs (AMD EPYC).", "pydefect, finite-size charge corrections, 44 runs: 2 to 4 s each on 4 vCPUs (Intel Xeon), summing to 1.9 min.", "Its runs, timed or not, include those on the perfect crystal, and any on an element, but not those behind its hull of competing phases."]}}